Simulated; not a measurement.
{"property": "hyperfine couplings of a paramagnetic defect, as ESR and ENDOR would see them", "host": "hafnon, HfSiO₄", "formula": "HfSiO4", "defect": "a vacancy of O next to a vacancy of Si", "symbol": "v_O–v_Si", "charge": -3, "spin_S": "1/2", "method": "Every coupling is calculated by DFT, and not measured, in the plane-wave PAW program VASP 6.6.1 (a patched build), with the tensors as in Szász, Hornos, Marsman and Gali (Phys. Rev. B 88, 075202). Each is under its method's name: the screened hybrid HSE06; DD-PBE0, an unscreened hybrid with a share of 1/ε∞ = 0.269 of exact exchange (with ε∞ from r²SCAN in our DFT code); the meta-GGA r²SCAN; or the GGA PBEsol. With less exact exchange a trapped carrier tends to spread further. The cell has 180 sites, on r²SCAN's lattice from our DFT code, with the Γ point alone, a cutoff of 400 eV and the PAW files Hf_sv, O and Si_GW. The starting structure and the spin came from an earlier search over sites, shapes and spins, in r²SCAN and HSE06 in our DFT code. HSE06 relaxed it at that spin, aiming at forces under 0.05 eV/Å. Each method was then made self-consistent at that one structure and spin, from HSE06's orbitals. The contact term includes VASP's perturbative term for the core's polarisation at O, which VASP finds with a GGA's potential in every method. It leaves out the frozen core's polarisation at Hf and Si. No quadrupole coupling is given for Hf, as the field gradient there depends too much on the PAW file or on spin–orbit coupling. The calculation is scalar-relativistic, with no spin–orbit coupling, and so has no g shift and no orbital term. It has no vibrations either. Nuclear spins, moments and abundances are from EasySpin's table, after Stone (IAEA INDC(NDS)-0658 and 0650).", "lab_check": "Couplings of a host's own d metal, or of a guest like it, with spin in its d shell are hardly checked, and may be as poor as those of other transition metals. For transition-metal guests' own nuclei, the method missed its check against 28 measured couplings: HSE06's median error in a coupling's size was 39%, with 8 within 30%. DD-PBE0's was 39%, r²SCAN's 51% and PBEsol's 48%. Even the 16 d³ and d⁵ ions of V to Fe, which have little orbital moment, were all too small in size in HSE06, by 30 to 57%. The 5 d⁷ and d⁸ ions of Co, Ni and Cu, whose orbital term is left out, were all too large, by 15 to 216%. For nuclei other than transition-metal guests' own, the method passed its check against 73 measured couplings of 45 centres: HSE06's median error in a coupling's size was 7%, with 65 within 30%. DD-PBE0's was 7%, r²SCAN's 10% and PBEsol's 19%. HSE06's median error in 16 measured quadrupole couplings' sizes was 8%, and 58 of 71 centres had the point group of their source's model. Signs weren't checked, and many of the measured values were read from abstracts or from others' tables. Another 8 measured centres have no finished calculation.", "known_error": "In tests in HSE06 on a few centres, the largest coupling of the atom with the most spin changed by up to 7% in a cell twice as large (5 centres, in SiC, AlN, Si₃N₄ and HfO₂), by up to 3% with a higher cutoff and finer grids (9 centres), and by under 1% when relaxed further (10). In the first two of those tests, weaker couplings changed by up to 11% and 6%. All of those were at the Γ point. For five more centres in smaller cells of InGaZnO₄, In₂O₃ and ZnO, three of them at a mean-value point, the higher cutoff and finer grids changed none by over 4%. In narrower gaps the spin reaches further, and the errors are larger: for Se⁺ in Si, in PBEsol, 512 sites on a mesh changed the nearest Si's coupling by about 20%, and a weaker one by over a factor of two. Each PAW file was tested on a few small radicals or free ions, against all-electron X2C in PySCF in the same functional, with the coupling's operator by our own code. Each isotope below has VASP's error in a for the worst test with s-like spin, and for the worst with pure p or d spin, whose a comes from polarisation alone, where there was such a test. Those errors are percentages of the all-electron HSE06 value, and a positive one lies on the side away from zero. With p or d spin, much of r²SCAN's and PBEsol's difference from HSE06 in a is this error in the core's treatment, so b and the atoms' spins compare the functionals more fairly. The field gradients weren't tested in that way. Quadrupole couplings of B, Zn, Ga, Ge and In may be somewhat off. Searching 61 defects again, with three times the random moves, found a lower state at 7 of their 183 stable charges (4%).", "definitions": "Couplings are for H = S·A·I, with the state's whole spin S, and include the sign of the isotope's magnetic moment. The isotropic part a is the contact term. The axial part b is half of the dipolar principal value of largest size, so an axial tensor has a + 2b along its axis and a − b across it. At g = 2, 28.0 MHz splits a line by 1 mT. Vzz is the electric field gradient's principal value of largest size, and η is |Vxx − Vyy|/|Vzz|. In the methods other than HSE06, b and Vzz are from the principal values whose axes lie nearest to HSE06's. An atom's spin is the net spin, in electrons, of all the space that is nearer to it than to any other atom, so a vacancy's is shared among its neighbours. The parts by angular momentum are those within its PAW sphere, which misses much of a diffuse orbital and can take in some of a neighbour's. Places are in Å from the defect's middle. They and the axes are in the Cartesian frame of the primitive cell below. A small v is a vacancy.", "notes": ["Spin lies in the d shell of Hf. Except in high-spin d⁵ and octahedral d³, the missing orbital term can change its couplings by up to a factor of three, or even their sign."], "structure_in_HSE06": {"in_words": "A 4-fold site of Si is empty. A 3-fold site of O is empty. The two empty sites are 1.62 Å apart.", "atoms_as_element_x_y_z_spin": ["O 1.31 -0.57 -1.66 0.01", "O -1.32 -0.57 -1.66 0.01", "O 0.00 -1.82 0.73 0.04", "Hf 0.00 2.68 1.00 0.46", "Hf 0.00 -0.69 2.35 0.19", "O 0.00 1.44 2.81 0.08", "Hf 0.00 -0.60 -3.12 0.00", "O -1.21 2.66 -0.92 0.03", "O 1.22 2.66 -0.92 0.03", "O -2.10 -0.56 2.05 0.02", "O 2.09 -0.56 2.05 0.02"]}, "spin_on_all_atoms_by_element": {"HSE06": {"Hf": 0.66, "O": 0.32, "Si": 0.02}, "DD-PBE0": {"Hf": 0.66, "O": 0.32, "Si": 0.02}, "r²SCAN": {"Hf": 0.66, "O": 0.32, "Si": 0.02}, "PBEsol": {"Hf": 0.64, "O": 0.33, "Si": 0.02}}, "isotopes": {"¹⁷⁷Hf": {"I": "7/2", "γ/2π_MHz/T": 1.728, "Q_barn": 3.37, "natural_abundance_percent": 18.6, "tests_on_radicals": {"with pure d spin": "none", "with s-like spin": {"all_electron_a_in_HSE06_MHz": 511, "VASP's_error_percent": {"HSE06": 10, "r²SCAN": 10, "PBEsol": 12}}, "VASP's_error_in_b_in_HSE06_percent": -7}}, "²⁹Si": {"I": "1/2", "γ/2π_MHz/T": -8.465, "natural_abundance_percent": 4.6832, "tests_on_radicals": {"with s-like spin": {"all_electron_a_in_HSE06_MHz": -416, "VASP's_error_percent": {"HSE06": 1, "r²SCAN": -5, "PBEsol": 2}}, "with pure p spin": {"all_electron_a_in_HSE06_MHz": -145, "VASP's_error_percent": {"HSE06": 3, "r²SCAN": -15, "PBEsol": 8}}, "VASP's_error_in_b_in_HSE06_percent": -1}}, "¹⁷O": {"I": "5/2", "γ/2π_MHz/T": -5.774, "Q_barn": -0.0256, "natural_abundance_percent": 0.038, "tests_on_radicals": {"with s-like spin": {"all_electron_a_in_HSE06_MHz": -275, "VASP's_error_percent": {"HSE06": 3, "r²SCAN": 15, "PBEsol": 6}}, "with pure p spin": {"all_electron_a_in_HSE06_MHz": -58.8, "VASP's_error_percent": {"HSE06": 5, "r²SCAN": 69, "PBEsol": 19}}, "VASP's_error_in_b_in_HSE06_percent": 2}}}, "about_the_shells": "No symmetry was imposed on the runs. The approximate point group has those of the crystal's operations that keep the nearby atoms within 0.07 Å (0.2 Å in a flexible network, if its bonds match), and the main spins and their couplings within 15%, in HSE06 or on a mesh if one was run. Spins and tensors are averaged over it, since the supercell and its k-point often have less symmetry than the defect. Where they split like nuclei by more than that, the group found is too low. A shell is the nuclei of one element that lie about as far from the defect's middle and whose principal values match within about 5% of the largest, by symmetry or by chance. Its values are their mean, and its place, neighbours and axis are those of one of them. Only the defect's own atoms, those with the most spin and the most strongly coupled are given, and none that lies nearly as close to the defect's image in the next cell. The values are for one frozen structure, whose spin can be gathered on fewer atoms than ESR finds. A real centre that hops or tunnels between like distortions shows their average, and one on another of the host's sites may differ.", "approximate_point_group": "Cs", "shells": [{"nucleus": "¹⁷⁷Hf", "count": 1, "role": "the one with the most spin in HSE06", "place_Å": "0.00 2.68 1.00", "neighbours": "7 O at 2.12 to 2.27 Å", "spin_on_each_atom": {"HSE06": 0.459, "DD-PBE0": 0.46, "r²SCAN": 0.452, "PBEsol": 0.423}, "spin_in_its_sphere_in_HSE06": {"s": 0.009, "p": 0.011, "d": 0.248}, "isotropic_a_MHz": {"HSE06": 284, "DD-PBE0": 286, "r²SCAN": 286, "PBEsol": 286}, "axial_b_MHz": {"HSE06": 17.3, "DD-PBE0": 17.5, "r²SCAN": 15.8, "PBEsol": 17.7}, "principal_values_in_HSE06_MHz": [319, 275, 258], "axis_of_b_in_HSE06": "0.00 0.97 0.23"}, {"nucleus": "¹⁷⁷Hf", "count": 1, "place_Å": "0.00 -0.69 2.35", "from_the_nearest_atom_with_the_most_spin_Å": 3.64, "neighbours": "7 O at 1.98 to 2.37 Å", "spin_on_each_atom": {"HSE06": 0.194, "DD-PBE0": 0.193, "r²SCAN": 0.2, "PBEsol": 0.204}, "spin_in_its_sphere_in_HSE06": {"s": 0.003, "p": 0.005, "d": 0.099}, "isotropic_a_MHz": {"HSE06": 96.0, "DD-PBE0": 95.3, "r²SCAN": 98.2, "PBEsol": 115}, "axial_b_MHz": {"HSE06": 7.38, "DD-PBE0": 7.41, "r²SCAN": 6.85, "PBEsol": 8.46}, "principal_values_in_HSE06_MHz": [111, 90.4, 86.8], "axis_of_b_in_HSE06": "0.00 -0.48 0.88"}, {"nucleus": "²⁹Si", "count": 1, "place_Å": "0.01 2.64 3.93", "from_the_nearest_atom_with_the_most_spin_Å": 2.93, "neighbours": "4 O at 1.63 Å", "spin_on_each_atom": {"HSE06": 0.009, "DD-PBE0": 0.009, "r²SCAN": 0.009, "PBEsol": 0.01}, "spin_in_its_sphere_in_HSE06": {"s": 0.005, "p": 0.002, "d": 0.002}, "isotropic_a_MHz": {"HSE06": -47.9, "DD-PBE0": -47.4, "r²SCAN": -48.1, "PBEsol": -54.2}, "axial_b_MHz": {"HSE06": -0.86, "DD-PBE0": -0.88, "r²SCAN": -0.9, "PBEsol": -0.72}, "principal_values_in_HSE06_MHz": [-49.6, -47.2, -46.8], "axis_of_b_in_HSE06": "0.00 0.79 0.61"}, {"nucleus": "¹⁷O", "count": 1, "place_Å": "0.01 4.78 0.54", "from_the_nearest_atom_with_the_most_spin_Å": 2.14, "neighbours": "1 Si at 1.62 Å and 2 Hf at 2.14 to 2.24 Å", "spin_on_each_atom": {"HSE06": 0.018, "DD-PBE0": 0.018, "r²SCAN": 0.018, "PBEsol": 0.019}, "spin_in_its_sphere_in_HSE06": {"s": 0.004, "p": 0.006}, "isotropic_a_MHz": {"HSE06": -37.2, "DD-PBE0": -37.1, "r²SCAN": -39.0, "PBEsol": -40.0}, "core's_part_of_a_in_HSE06_MHz": 0.29, "axial_b_MHz": {"HSE06": -1.59, "DD-PBE0": -1.6, "r²SCAN": -1.73, "PBEsol": -1.59}, "principal_values_in_HSE06_MHz": [-40.4, -35.9, -35.4], "axis_of_b_in_HSE06": "0.00 0.92 -0.39", "quadrupole_coupling_eQVzz/h_MHz": {"HSE06": -2.87, "DD-PBE0": -2.88, "r²SCAN": -2.7, "PBEsol": -2.65}, "η_in_HSE06": 0.9}, {"nucleus": "²⁹Si", "count": 1, "place_Å": "0.01 5.98 -0.54", "from_the_nearest_atom_with_the_most_spin_Å": 3.64, "neighbours": "4 O at 1.62 Å", "spin_on_each_atom": {"HSE06": 0.004, "DD-PBE0": 0.004, "r²SCAN": 0.005, "PBEsol": 0.005}, "spin_in_its_sphere_in_HSE06": {"s": 0.002, "p": 0.002}, "isotropic_a_MHz": {"HSE06": -20.0, "DD-PBE0": -19.5, "r²SCAN": -21.1, "PBEsol": -24.2}, "axial_b_MHz": {"HSE06": -0.95, "DD-PBE0": -0.95, "r²SCAN": -0.97, "PBEsol": -0.97}, "principal_values_in_HSE06_MHz": [-21.9, -19.0, -19.0], "axis_of_b_in_HSE06": "0.00 0.77 -0.64"}, {"nucleus": "¹⁷O", "count": 1, "place_Å": "0.00 1.44 2.81", "from_the_nearest_atom_with_the_most_spin_Å": 2.19, "neighbours": "1 Si at 1.63 Å and 2 Hf at 2.19 Å", "spin_on_each_atom": {"HSE06": 0.076, "DD-PBE0": 0.077, "r²SCAN": 0.074, "PBEsol": 0.074}, "spin_in_its_sphere_in_HSE06": {"s": 0.001, "p": -0.002}, "isotropic_a_MHz": {"HSE06": -14.7, "DD-PBE0": -15.0, "r²SCAN": -20.0, "PBEsol": -14.6}, "core's_part_of_a_in_HSE06_MHz": -0.47, "axial_b_MHz": {"HSE06": -2.15, "DD-PBE0": -2.19, "r²SCAN": -2.17, "PBEsol": -1.78}, "principal_values_in_HSE06_MHz": [-19.0, -13.1, -12.0], "axis_of_b_in_HSE06": "0.00 0.75 0.66", "quadrupole_coupling_eQVzz/h_MHz": {"HSE06": -3.44, "DD-PBE0": -3.44, "r²SCAN": -3.31, "PBEsol": -3.17}, "η_in_HSE06": 0.73}, {"nucleus": "¹⁷O", "count": 1, "place_Å": "-0.01 -2.70 2.98", "from_the_nearest_atom_with_the_most_spin_Å": 5.74, "neighbours": "1 Si at 1.60 Å and 2 Hf at 2.11 to 2.25 Å", "spin_on_each_atom": {"HSE06": 0.007, "DD-PBE0": 0.007, "r²SCAN": 0.008, "PBEsol": 0.009}, "spin_in_its_sphere_in_HSE06": {"s": 0.001, "p": 0.004}, "isotropic_a_MHz": {"HSE06": -13.8, "DD-PBE0": -13.6, "r²SCAN": -15.2, "PBEsol": -17.6}, "core's_part_of_a_in_HSE06_MHz": 0.46, "axial_b_MHz": {"HSE06": -0.99, "DD-PBE0": -0.98, "r²SCAN": -1.1, "PBEsol": -1.17}, "principal_values_in_HSE06_MHz": [-15.8, -12.9, -12.8], "axis_of_b_in_HSE06": "0.00 1.00 0.01", "quadrupole_coupling_eQVzz/h_MHz": {"HSE06": -2.78, "DD-PBE0": -2.78, "r²SCAN": -2.59, "PBEsol": -2.52}, "η_in_HSE06": 0.53}, {"nucleus": "¹⁷O", "count": 1, "place_Å": "0.00 -1.82 0.73", "from_the_nearest_atom_with_the_most_spin_Å": 4.51, "neighbours": "2 Hf at 1.92 to 1.98 Å", "spin_on_each_atom": {"HSE06": 0.037, "DD-PBE0": 0.037, "r²SCAN": 0.038, "PBEsol": 0.04}, "spin_in_its_sphere_in_HSE06": {"s": 0.001, "p": 0.011}, "isotropic_a_MHz": {"HSE06": -5.08, "DD-PBE0": -5.16, "r²SCAN": -7.63, "PBEsol": -4.02}, "core's_part_of_a_in_HSE06_MHz": 1.93, "axial_b_MHz": {"HSE06": -2.74, "DD-PBE0": -2.72, "r²SCAN": -2.9, "PBEsol": -2.98}, "principal_values_in_HSE06_MHz": [-10.6, -2.48, -2.2], "axis_of_b_in_HSE06": "0.00 -0.64 0.77", "quadrupole_coupling_eQVzz/h_MHz": {"HSE06": 1.61, "DD-PBE0": 1.62, "r²SCAN": 1.59, "PBEsol": 1.52}, "η_in_HSE06": 0.13}], "agreement_between_methods": {"about": "Each is against HSE06. The overlap is 1 − Σ|s − s′|/Σ(|s| + |s′|) over all atoms, and is 1 where their spins are the same. The counts and the mean are over the shells above that have a principal value of 5 MHz or more in HSE06, and the mean is of the changes' sizes, in the principal value whose axis lies nearest to that of HSE06's largest. DD-PBE0 has nearly HSE06's share of exact exchange in this host, so their agreement is little test.", "DD-PBE0": {"overlap_of_the_atoms'_spins": 1.0, "shells_with_the_same_sign_of_a": "8 of 8", "same_strongest_shell": true, "mean_change_in_the_largest_principal_value_percent": 1}, "r²SCAN": {"overlap_of_the_atoms'_spins": 0.99, "shells_with_the_same_sign_of_a": "8 of 8", "same_strongest_shell": true, "mean_change_in_the_largest_principal_value_percent": 10}, "PBEsol": {"overlap_of_the_atoms'_spins": 0.96, "shells_with_the_same_sign_of_a": "8 of 8", "same_strongest_shell": true, "mean_change_in_the_largest_principal_value_percent": 12}}, "host_crystal": {"space_group": "I4_1/amd", "primitive_cell_Å": ["3.2906 3.2906 2.9854", "-3.2906 -3.2906 2.9854", "3.2906 -3.2906 -2.9854"], "supercell_matrix": [[3, 1, 1], [-1, 0, 2], [-2, -3, -2]], "nearest_image_Å": 13.7}, "run_times": ["a rough start in PBEsol or PBEsol+U, an HSE06 relaxation, and the couplings in HSE06 and then in the three other methods, in VASP (178 atoms): 10,456 s on 16 vCPUs (AMD EPYC)."]}